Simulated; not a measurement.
{"formula": "La6BiAs2Te3", "space_group": "C2/m", "property": "orbital make-up of the electronic states", "method": {"name": "r²SCAN+rVV10, with Löwdin's projections of the states", "program": "our DFT code", "known_error": "In our tests on 61 crystals, our DFT code and VASP agreed within 0.05 eV on a centre and 1 point on a share nine times in ten, but another choice of orbitals often changes a share by 10 to 60% of itself, and typically moves a centre by 0.1 eV, or by 0.3 for an early metal's d and 0.7 for a metal's p."}, "notes": ["Our DFT code projects the states on free atoms' orbitals, made orthogonal by Löwdin's method, and our own script averages over energy, so counts and shares are approximate.", "A shell's centre is the mean energy of the middle 80% of its filled states, over all its element's atoms, and its marks are the means around their 10% and 90% points. Its count includes its share of the bonds, so a formally empty shell has one too.", "Energies are from the Fermi level, and states are counted down to −12 eV, or −17 for La 5d, Bi 6s, Bi 6p, As 4s, As 4p, Te 5s and Te 5p. A shell may have gaps between its marks, so its centre is a mean and needn't be a level. Weight in a distant band can pull a mark far out, and the centre too.", "Densities of states are of both spins, and are converged to about 5%, except beside narrow peaks and in dips. Those at the Fermi level are averaged over about 0.1 eV, so beside a steep edge they take in its tail.", "The rest of the states lies in shells that aren't named, such as most elements' outer s, or in no orbital, as between the atoms. Most metals' empty p shells aren't projected on, so their neighbours' counts and shares take in part of that weight.", "The d shell of La is wide enough to take in part of the neighbours' states, so its weight in the filled states and at the Fermi level can be too high.", "The f shell of La is empty in the free atom, so its count is mixed in from other states, and its weight in the filled states and at the Fermi level depends much on the projection.", "These states are calculated without spin–orbit coupling, which would split Bi 6p and Te 5p."], "values": {"filled_shells": {"La 5d": {"electrons_per_atom": 2.1, "centre_eV": null, "lower_mark_eV": null, "upper_mark_eV": -0.4}, "La 4f": {"electrons_per_atom": 0.2, "centre_eV": -2.15, "lower_mark_eV": -4.7, "upper_mark_eV": -0.2}, "Bi 6s": {"electrons_per_atom": 1.5, "centre_eV": -10.83, "lower_mark_eV": -10.9, "upper_mark_eV": -10.7}, "Bi 6p": {"electrons_per_atom": 3.6, "centre_eV": -2.26, "lower_mark_eV": -3.4, "upper_mark_eV": -1.7}, "As 4s": {"electrons_per_atom": 1.5, "centre_eV": -10.6, "lower_mark_eV": -10.7, "upper_mark_eV": -10.5}, "As 4p": {"electrons_per_atom": 3.8, "centre_eV": -2.64, "lower_mark_eV": -3.5, "upper_mark_eV": -2.2}, "Te 5s": {"electrons_per_atom": 1.6, "centre_eV": -11.97, "lower_mark_eV": -12.2, "upper_mark_eV": -11.7}, "Te 5p": {"electrons_per_atom": 4.4, "centre_eV": -3.71, "lower_mark_eV": -4.5, "upper_mark_eV": -2.6}}, "states_at_the_fermi_level_per_eV_per_atom": 0.41, "mean_states_per_eV_per_atom_in_ranges_from_the_fermi_level": {"−1.5 to 0 eV": 0.17, "−0.3 to 0 eV": 0.41, "0 to 0.3 eV": 0.39, "0 to 1.5 eV": 1.12}, "shares_at_the_fermi_level_percent": {"La 5d": 76, "La 4f": 12, "Te 5p": 4, "Bi 6p": 2, "As 4p": 2, "the rest": 4}, "states_at_the_fermi_level_per_eV_per_atom_of_its_element": {"La 5d": 0.63, "La 4f": 0.097, "Bi 6s": 0.003, "Bi 6p": 0.099, "As 4s": 0.002, "As 4p": 0.047, "Te 5s": 0.002, "Te 5p": 0.063}}, "structure": {"cell": {"a": 19.751, "b": 4.5, "c": 9.099, "beta": 103.85}, "sites": [["La", "4i", 0.1689, 0, 0.1068], ["La", "4i", 0.1731, 0, 0.5696], ["La", "4i", 0.4907, 0, 0.7446], ["Bi", "2a", 0, 0, 0], ["As", "4i", 0.3318, 0, 0.6643], ["Te", "2c", 0, 0, 0.5], ["Te", "4i", 0.3368, 0, 0.1661]], "relaxed_in": "r²SCAN+rVV10", "starting_structure": "a calculated one from the Alexandria database"}, "ground_state": {"method": "r²SCAN+rVV10", "program": "our DFT code", "energy_above_hull_meV_per_atom": 13, "magnetic_order": "none"}, "notes_on_the_results": {"notes": ["Part of La 5d lies far down, among the s bands, which pull its lower mark down to −8.2 eV, and can pull its centre too, which comes out at −2.87 eV, so neither is given as a value.", "Within 1.5 eV of the Fermi level the density of states, per eV and atom and averaged over about 0.1 eV, is highest (5.65) at the upper end of that range. Within 1.5 eV of the Fermi level it is lowest (0.004) at −1.20 eV."]}, "run_times": {"this_property": ["Our DFT code, r²SCAN+rVV10 single point with density of states (12 atoms, 256 k-points, 1,800-point k-mesh for the density of states): 2.2 min on 16 vCPUs (AMD EPYC)."]}}